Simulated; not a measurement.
{"formula": "Y3Zn3Si2", "space_group": "Cmcm", "property": "Bader charges", "method": {"name": "r²SCAN, with Bader's analysis of the density", "program": "our DFT code", "known_error": "In our tests on over 100 crystals, our DFT code's and VASP's mean charges of an element differed by 0.01 e in the median, and by about 0.3 e at most, in perchlorates, where our DFT code's match a calculation with all the electrons."}, "notes": ["Sites are numbered by element in the order of the structure's list, and are given only where an element's atoms differ by 0.05 e or more.", "A Bader charge is not an oxidation state: in a salt it's usually smaller, and in an alloy it also counts how the atoms share the space.", "Our own script averages the atoms' charges, and gives any maximum of the density on a bond between two like atoms of a non-metal or metalloid to those atoms.", "Electrons between the atoms, as in an electride, count as an atom's unless the density has a maximum there."], "structure": {"cell": {"a": 4.037, "b": 10.85, "c": 15.226}, "sites": [["Y", "4c", 0, 0.0715, 0.25], ["Y", "8f", 0, 0.3571, 0.0917], ["Zn", "4c", 0, 0.7955, 0.25], ["Zn", "8f", 0, 0.0731, 0.0565], ["Si", "8f", 0, 0.3459, 0.6175]], "relaxed_in": "r²SCAN", "starting_structure": "a calculated one from the Alexandria database"}, "values": {"mean_charges_e": {"Y": 1.65, "Zn": -0.77, "Si": -1.33}, "charges_of_unlike_sites_e": {"Zn1": -0.99, "Zn2": -0.66}, "mean_basin_volumes_Å3": {"Y": 16.9, "Zn": 21.8, "Si": 25.4}}, "ground_state": {"method": "r²SCAN", "program": "our DFT code", "energy_above_hull_meV_per_atom": 43, "magnetic_order": "none"}, "run_times": {"this_property": ["Our DFT code, r²SCAN single point with Bader charges (16 atoms, 288 k-points): 18 s on 16 vCPUs (AMD EPYC)."]}}